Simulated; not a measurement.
{"formula": "Gd4Mo4O11", "space_group": "Pbam", "property": "refractive index and optical absorption", "method": {"name": "r²SCAN+U by independent particles, moved to HSE06's gap, without excitons, local fields, phonons or spin–orbit coupling", "program": "dft", "known_error": "We have no test on magnets, and in our tests on 54 other crystals with direct gaps over 1.2 eV, it missed the refractive index measured below the gap by 3% on average."}, "notes": ["Those differ slightly, which adds to the error of any difference between the runs, and can by itself fail a check.", "In a magnet one shift for all transitions is crude, and those within an ion's own shell, which colour many such crystals, are missing. Its magnetic order, with its orbitals, has less symmetry than the given structure, and so adds to any difference between polarisations. Domains, or warmth, would average that part out. r²SCAN+U misplaces the f levels of Gd, so the transitions from or to them are unreliable.", "The onsets share the error of HSE06's gap. In our one test on a magnet of a 4d or 5d metal HSE06's gap was about 2 eV wider than the measured one, and in 44 magnetic insulators of 3d metals it missed by 0.7 eV on average.", "Coordinates of k are in the reciprocal axes of the conventional cell.", "The remaining notes are on the crystal's structure and ground state.", "The gap in r²SCAN+U may be too narrow, but a U on Mo or W can also open a gap in a crystal that is really a metal.", "r²SCAN+U can choose the wrong magnetic order, or give one to a crystal that really has none."], "caution": "Some of these results are doubtful; see the notes after them.", "values": {"refractive_index_at_long_wavelengths": 2.68, "electronic_permittivity": 7.2, "refractive_index_at_589_nm": 2.82, "refractive_index_at_589_nm_by_polarisation": {"along a": 2.8, "along b": 2.68, "along c": 2.98}, "birefringence_at_long_wavelengths": 0.06, "birefringence_at_589_nm": 0.299, "abbe_number": null, "onset_of_direct_absorption_at_1_per_μm_eV": 1.19, "onset_above_band_gap_eV": 0.03, "onset_of_direct_absorption_at_10_per_μm_eV": 1.22, "direct_absorption_at_589_nm_per_μm": 9.4, "efficiency_of_an_ideal_solar_cell_0.5_μm_thick_by_direct_absorption_percent": 31.8}, "structure": {"cell": {"a": 10.895, "b": 16.175, "c": 5.854}, "sites": [["Gd", "4g", 0.0821, 0.0975, 0], ["Gd", "4g", 0.179, 0.7755, 0], ["Gd", "4h", 0.1026, 0.2365, 0.5], ["Gd", "4h", 0.1134, 0.9209, 0.5], ["Mo", "4g", 0.0988, 0.4278, 0], ["Mo", "4h", 0.0938, 0.4335, 0.5], ["Mo", "8i", 0.1363, 0.5877, 0.2513], ["O", "4e", 0, 0, 0.2533], ["O", "4g", 0.0463, 0.6578, 0], ["O", "4g", 0.2334, 0.5203, 0], ["O", "4h", 0.0415, 0.6559, 0.5], ["O", "4h", 0.2339, 0.521, 0.5], ["O", "8i", 0.0343, 0.8267, 0.2514], ["O", "8i", 0.1928, 0.3609, 0.259], ["O", "8i", 0.2292, 0.174, 0.2383]], "relaxed_in": "r²SCAN+U (U = 2.7 eV on Mo)", "starting_structure": "a measured one from the Crystallography Open Database"}, "ground_state": {"method": "r²SCAN+U", "program": "dft", "energy_above_hull_meV_per_atom": 112, "magnetic_order": "antiferromagnetic"}, "notes_on_the_results": {"notes": ["Every transition is moved down by 0.59 eV, which makes the least direct gap 1.19 eV, as in HSE06. The band gap in HSE06 is 1.16 eV, and without phonons nothing is absorbed between the two.", "The transition across r²SCAN+U's least direct gap, at a point near k = (0.33, 0, 0.2), is weak: its Kane energy 2|p|²/m is 0.19 eV, as a mean over polarisations (0.25 along a, 0.25 along b and 0.06 along c). That is summed over the 2 transitions within about 0.03 eV of the lowest. The first transition at that point whose mean Kane energy is 1 eV or more lies 1.96 eV higher. But absorption is strong just above that gap, so the transition across the least direct gap doesn't describe the edge.", "Up to 8 eV, the mean ε₂, smoothed, has peaks of 3.2 at 2.5 eV and 4.4 at 3.6 eV.", "Light of 589 nm lies above the direct gap, so the index there is the real part of a complex one, which we haven't tested and which can change fast with the wavelength. The mean index doesn't rise from 656 nm to 486, where it is 2.77 and 2.53, so it has no Abbe number.", "Sunlight (AM1.5G) offers 42.1 mA/cm² above the band gap of 1.16 eV, of which a film 500 nm thick on a mirror, with no reflection at its front, absorbs 40.1. With only the radiative loss of a perfect absorber with that gap, a film's efficiency would be 31.8%.", "HSE06 can hold up moments and open a false gap in a compound of a 4d or 5d metal that is really a metal, as many ruthenates and molybdates are.", "The remaining notes are on the crystal's structure and ground state.", "The lowest calculated mixture of competing phases rests on the fitted energy of Mo, with which that metal's compounds are usually off by 0.1 eV for each of its atoms, and seldom by over 0.3. Alloys and other metal-rich compounds of Mo are left out in r²SCAN+U, and one of them might lower the mixture.", "In its magnetic order, a distortion shifts atoms by up to 0.04 Å, which is averaged out in the structure that is given.", "A U works against bonds between atoms of Mo or W, and favours moments in their place: in our tests with r²SCAN, it removed the pairs of MoO₂'s measured structure, and took the real La₂Mo₂O₇ from 9 to 67 meV per atom above the hull. Here such atoms have moments and lie near enough to bond, so those moments, the structure and any gap may be false, and the crystal may seem more stable than it is."]}, "run_times": {"this_property": ["HSE06 single point with band energies (76 atoms, 6 k-points, bands at 2 k-points, spin-polarised): 5.6 min on 32 vCPUs (AMD EPYC).", "PBEsol+U single point, 2 runs (76 atoms, 4 k-points, spin-polarised): 28 to 33 s each on 16 vCPUs (AMD EPYC).", "PBEsol+U search for the lowest filling of the orbitals (76 atoms, 4 k-points, spin-polarised, light settings): 7.3 min on 16 vCPUs (AMD EPYC).", "HSE06 single point with band energies (76 atoms, 6 k-points, bands at 2 k-points, spin-polarised): 57 min on 32 vCPUs (AMD EPYC).", "r²SCAN+U single point with independent-particle optics, 2 runs (76 atoms, 40 k-points, spin-polarised): 30 min (1 k-point for the optics, 378 empty bands) and 4.2 h (494 empty bands) on 32 vCPUs.", "Together these used 185 vCPU-hours."]}}